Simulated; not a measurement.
{"formula": "Rb2Mg3NpF12", "space_group": "R-3m", "property": "magnetic ground state among collinear orders", "method": {"name": "r²SCAN+U (U = 1 eV on Np)", "program": "dft", "known_error": "Our tests don't give its error for the magnetic order of a compound of Np or Pu, and it can choose the wrong order, or give one to a crystal that really has none."}, "notes": ["The moments are spins alone, and a site's is that within a sphere whose radius is about 0.4 of its atom's shortest bond.", "The values with spin–orbit coupling rest on a further run, with no atom moved and the spins started along c. All the others leave it out. A small change in an actinide's spin doesn't show that the coupling matters little.", "The moments on neptunium are the spins alone, without the orbital moment, which opposes the spin and is usually as large or larger. The real moments on neptunium, and their order, may be quite different, or they may vanish.", "With spin–orbit coupling a gap in r²SCAN+U is usually too narrow, so it needn't be nearer the real one than the gap without."], "caution": "Some of these results are doubtful; see the notes after them.", "values": {"magnetic_order": "ferromagnetic", "kind_of_order_is_decided_in_this_method": false, "net_moment_μB_per_formula_unit": 3.0, "magnetisation_T": 0.13, "site_moments_μB": {"Np": 2.64}, "with_spin_orbit": {"sizes_of_spin_moments_μB": {"Np": 2.51}, "net_spin_moment_μB_per_formula_unit": 2.86}, "without_it_on_the_same_k_points": {"sizes_of_spin_moments_μB": {"Np": 2.64}, "net_spin_moment_μB_per_formula_unit": 3.0}, "list_of_orders": [{"order": "spins opposed in 2/3 of the Np–Np pairs at 7.03 Å", "energy_meV_per_magnetic_atom": 0.0}, {"order": "parallel spins", "energy_meV_per_magnetic_atom": 0}, {"order": "spins opposed in 1/3 of the Np–Np pairs at 7.03 Å", "energy_meV_per_magnetic_atom": 0.0}, {"order": "spins opposed in all of the Np–Np pairs at 7.03 Å", "energy_meV_per_magnetic_atom": 0.4}]}, "structure": {"cell": {"a": 7.391, "c": 16.744}, "sites": [["Rb", "6c", 0, 0, 0.3948], ["Mg", "9d", 0.5, 0, 0.5], ["Np", "3a", 0, 0, 0], ["F", "18h", 0.1236, 0.8764, 0.1511], ["F", "18h", 0.1651, 0.8349, 0.9535]], "relaxed_in": "r²SCAN+U (U = 1 eV on Np)", "starting_structure": "a calculated one from the Alexandria database"}, "ground_state": {"method": "r²SCAN+U", "program": "dft", "energy_above_hull_meV_per_atom": 58}, "notes_on_the_results": {"notes": ["By their coarse meshes of k-points, the list's energies can be several meV off.", "The magnetic order is undecided, since the lowest states are too close to rank with confidence. One of them has opposed spins and no net moment, and the values are for another. The spins lie 7.0 Å or more apart and hardly couple, so they would be paramagnetic at all but the lowest temperatures.", "This is the lowest state found from nine collinear starts. The list's distances and energies, per Np, are from rougher runs with fewer k-points, on the structure relaxed from parallel spins. With the full k-points, and relaxed only where that promised a gain, the best other state lies within 0.1 meV per Np of it. The list leaves out the state without moments, which lies at +2830.", "The electrons with a U may settle in several states, and this is the lowest that a search found in this cell."]}}